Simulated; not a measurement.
{"formula": "La3AlTiS7", "space_group": "P6_3", "property": "vacancy", "of": {"defect": "La vacancy", "charge": 0}, "method": {"name": "r²SCAN supercell, relaxed in a fixed cell", "program": "dft", "known_error": "In 25 pure metals the vacancy's energy was 0.3 eV from the measured one on average and up to 1.1 eV off, and five vacancies other than O's in compounds with a gap were 0.2 to 1.1 eV too low; no alloy or metallic compound was checked, and of magnetic compounds only two oxides, whose O vacancies were 0.3 and 0.9 eV too high."}, "notes": ["It is in a ferromagnetic supercell of 72 atoms that repeats every 10.1 Å.", "In the compound the chemical potential of La is at most its element's, and wherever it is lower, the vacancy costs less by as much.", "Only the neutral defect was calculated, though in a crystal with a gap a charged one may cost less.", "The remaining notes are on the crystal's structure and ground state.", "r²SCAN can choose the wrong magnetic order, or give one to a crystal that really has none."], "caution": "Some of these results are doubtful; see the notes after them.", "structure": {"cell": {"a": 10.115, "c": 6.29}, "sites": [["La", "6c", 0.1485, 0.3773, 0], ["Al", "2b", "1/3", "2/3", 0.424], ["Ti", "2a", 0, 0, 0.324], ["S", "2b", "1/3", "2/3", 0.7794], ["S", "6c", 0.0921, 0.2276, 0.5766], ["S", "6c", 0.0994, 0.5765, 0.2812]], "relaxed_in": "r²SCAN", "starting_structure": "a calculated one from the Materials Project"}, "values": {"formation_energy_with_its_atom_put_in_its_element_eV": 4.9, "the_same_with_no_atom_moved_eV": 5.98, "element_as": "double hcp La (space group P6_3/mmc)", "change_of_net_moment_muB": -3.0}, "ground_state": {"method": "r²SCAN", "program": "dft", "energy_above_hull_meV_per_atom": 0, "magnetic_order": "ferromagnetic", "kind_of_order_is_decided_in_this_method": false}, "notes_on_the_results": {"notes": ["Those differ slightly, which adds to the error of any difference between the runs, and can by itself fail a check.", "A magnetic order or a slight distortion makes its La atoms unlike, and this is the cheapest that was calculated. In the unrelaxed cell, electrons or holes crowd the bands, for which our own rough estimate has taken 0.12 eV off. Without such corrections, relaxing gains 1.19 eV.", "Relaxing moves the nearest atoms: 7 S by between 0.05 Å inwards and 0.26 Å outwards; 1 Ti by 0.10 Å inwards.", "The crystal's gap in r²SCAN is 0.22 eV, and the vacancy leaves 1.0 empty states in it, about 0.1 eV above the valence band.", "A learned potential (PET-OMat) gave DFT its first guesses, and found no other low minimum by pushing the atoms around this vacancy. 24 further starting structures for DFT had a new bond between two of the vacancy's anions, or one anion moved into the empty site. Those gave no clearly lower form. Also relaxed: another La from its first guess, 0.02 eV higher (its largest move is S's 0.26 Å); a third La, 0.10 eV higher (its largest move is S's 0.26 Å); another La from a starting structure with bonded anions, 0.17 eV higher (its largest move is S's 0.28 Å).", "The remaining notes are on the crystal's structure and ground state.", "The crystal's relaxation moved far from the starting structure.", "The magnetic order is undecided, since the lowest states are too close to rank with confidence.", "A distortion to a lower symmetry strains the crystal by up to 0.5% and shifts atoms by up to 0.05 Å, which is averaged out in the structure that is given.", "Calculated moments can open a gap as narrow as this crystal's in one that is really a metal, as r²SCAN's do in TaSe₂, though a real gap may also be wider."]}, "run_times": {"this_property": ["The learned potential PET-OMat, relaxations of a supercell with a vacancy (71 atoms, 3 defect positions): 57 s on 16 vCPUs (Intel Xeon).", "r²SCAN relaxation in a fixed cell, 28 runs (8 k-points, spin-polarised): from 2.6 min (72 atoms, 6 steps) to 22 min (71 atoms, 32 steps) on 16 vCPUs, summing to 4.2 h.", "r²SCAN single point, 26 runs (spin-polarised): from 22 s (24 atoms, 24 k-points) to 16 min (71 atoms, 28 k-points) on 16 vCPUs (Intel Xeon), summing to 71 min.", "r²SCAN single point, 10 runs (71 atoms, spin-polarised): from 4.1 min (8 k-points) to 23 min (28 k-points) on 16 vCPUs (Intel Xeon), summing to 82 min.", "Together these used 108 vCPU-hours.", "Its runs, timed or not, include those on the perfect crystal, but not any shared ones behind its element's energy."]}}